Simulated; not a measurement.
{"formula": "AgGeTe2", "space_group": "Pmn2_1", "property": "band gap", "method": {"name": "HSE06, without phonons or spin–orbit coupling, but for the values that name the coupling", "program": "dft", "known_error": "In our tests HSE06 closed several narrow gaps, of up to 0.3 eV, and an optical one of 0.75 eV. A zero can also be false where the real crystal has a lower symmetry."}, "notes": ["The calculation keeps the crystal's symmetry, so it could miss a gap that needs orbitals or charges to order, or atoms to pair."], "values": {"band_gap_eV": 0.0, "band_gap_with_spin_orbit_eV": 0.0}, "structure": {"cell": {"a": 5.231, "b": 6.639, "c": 6.719}, "sites": [["Ag", "2a", 0, 0.097, 0], ["Ge", "2a", 0, 0.404, 0.4279], ["Te", "2a", 0, 0.0115, 0.3987], ["Te", "2a", 0, 0.4845, 0.8356]], "relaxed_in": "r²SCAN+rVV10", "starting_structure": "a calculated one from the Alexandria database"}, "ground_state": {"method": "r²SCAN+rVV10", "program": "dft", "energy_above_hull_meV_per_atom": 90, "band_gap_eV": 0.0, "band_gap_with_spin_orbit_eV": 0.0, "magnetic_order": "none"}, "notes_on_the_results": {"notes": ["When HSE06 is made self-consistent with spin–orbit coupling, there is still no gap."]}, "run_times": {"this_property": ["HSE06 single point with band energies (8 atoms, 64 k-points, bands at 3 k-points): 29 s on 16 vCPUs (AMD EPYC).", "HSE06 single point (8 atoms, 64 k-points): 13 s on 16 vCPUs (AMD EPYC).", "r²SCAN+SOC single point with band energies (8 atoms, 120 k-points, with a search for the band edges over many further k-points): 13 s on 16 vCPUs (AMD EPYC).", "HSE06+SOC single point with band energies (8 atoms, 64 k-points, bands at 1 k-point): 2.0 min on 32 vCPUs (Intel Xeon).", "r²SCAN single point, 2 runs (8 atoms): 9 s (48 k-points) and 49 s (384 k-points) on 4 vCPUs (Intel Xeon).", "r²SCAN single point with band energies (8 atoms, 200 k-points, bands at 190 k-points): 16 s on 16 vCPUs (Intel Xeon).", "Together these used 87 vCPU-minutes."]}}